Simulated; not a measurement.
{"formula": "TiSe3", "space_group": "P2_1/m", "property": "dielectric response", "method": {"name": "r²SCAN perturbation theory for the field, and r²SCAN+rVV10 finite displacements for the vibrations, at 0 K", "program": "dft", "known_error": "In our tests against measurements, in r²SCAN, electronic permittivities were typically 5% off (81 crystals)."}, "caution": "Some of these results are doubtful; see the notes after them.", "values": {"static_permittivity": null, "electronic_permittivity": null, "ionic_permittivity": null, "refractive_index": null, "principal_refractive_indices": null, "birefringence": null, "reflectance_below_the_gap": null, "electronic_polarisability_Å3_per_formula_unit": null, "static_permittivity_tensor": null, "electronic_permittivity_tensor": null, "born_charges_e": null, "infrared_active_frequencies_cm-1": null, "permittivity_that_each_adds": null, "other_optical_frequencies_cm-1": null, "highest_polar_longitudinal_frequency_cm-1": null}, "structure": {"cell": {"a": 5.328, "b": 3.551, "c": 9.28, "beta": 97.81}, "sites": [["Ti", "2e", 0.2144, 0.25, 0.3443], ["Se", "2e", 0.0465, 0.25, 0.8203], ["Se", "2e", 0.6132, 0.25, 0.8277], ["Se", "2e", 0.7371, 0.25, 0.4504]], "relaxed_in": "r²SCAN+rVV10", "starting_structure": "a calculated one from the Alexandria database"}, "ground_state": {"method": "r²SCAN+rVV10", "program": "dft", "energy_above_hull_meV_per_atom": 11, "magnetic_order": "none"}, "notes_on_the_results": {"notes": ["The numbers that follow are only as calculated, and are too unsure to count as results. In r²SCAN+rVV10 the least direct gap is only 0.24 eV, which is too small for us to rely on the response to a field.", "Electronic permittivity ε∞, with the ions held: 17.16 along b, and from 7.90 to 16.35 in the plane of a and c, with a mean of 13.80. Well below the gap and above the vibrations, the mean gives a refractive index of 3.715, and the birefringence is 1.332. Light that passes straight through the layers has indices of 4.044 and 4.143, which differ by 0.099. The least direct gap is only 0.24 eV in r²SCAN, whose gaps are usually too narrow, so the electronic permittivity and the figures that follow from it may be too large. In our tests r²SCAN's ε∞ was 7% above measurement in GaAs, but 29% in Cu₂O, whose band edge has d states.", "Born charges in e, as means over directions: Ti +3.06 (principal values +1.33, +2.04 and +5.82), Se1 −0.67 (principal values −1.42, −0.77 and +0.17), Se2 −0.61 (principal values −1.59, −0.60 and +0.35), Se3 −1.78 (principal values −2.81, −1.68 and −0.84).", "Static permittivity, with the ions free and the cell held: 27.6 along b, and from 8.24 to 18.3 in the plane of a and c, with a mean of 18.1. For a field straight across the layers the static permittivity is 8.24. Of the 4.25 that the ions add to the mean permittivity, 3.17 comes from the vibration at 225 cm⁻¹ (kinetic energy 83% Ti and 17% Se) and 0.37 from that at 114 cm⁻¹ (99% Se). The lowest vibration that adds 0.1 or more is at 42 cm⁻¹ (100% Se), and adds 0.20. The polar vibrations' mean frequency, weighted by what each adds and taken over inverse squares, is 140 cm⁻¹.", "Optical vibrations at Γ, without the longitudinal shift, run from 42 to 337 cm⁻¹, and number 21. The lowest optical vibration's kinetic energy is 100% Se, and the highest one's 58% Ti and 42% Se. With the field that a long polar wave brings, the highest frequency in any direction is 344 cm⁻¹.", "The remaining notes are on the crystal's structure and ground state.", "In r²SCAN+rVV10, a gap as narrow as this crystal's is often half the real one, or less."]}, "run_times": {"this_property": ["r²SCAN+rVV10 finite-difference Γ-point phonons with their ground state (8 atoms, 224 k-points): 1.7 min on 16 vCPUs (AMD EPYC).", "r²SCAN DFPT permittivity and Born charges with their ground state (8 atoms, 224 k-points, further k-points of its own for the field's response): 76 s on 16 vCPUs (AMD EPYC).", "Together these used 48 vCPU-minutes."]}}